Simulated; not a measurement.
{"formula": "ZnAu2(CN)8·8H2O", "space_group": "P-1", "property": "Mössbauer parameters", "of": {"nucleus": "197Au"}, "method": {"name": "r²SCAN+rVV10", "program": "dft", "known_error": "Those of linear gold(I) were 11 to 38% too small, and those of square-planar gold(III) up to 1.9 mm/s off, most of all where the measured one is near zero."}, "notes": ["Spin–orbit coupling is left out, which can move the gradients at and beside Au. In our tests it moved some heavy elements' by next to nothing, and Bi's in Bi₂Se₃ by over half.", "The line was fitted to shifts from −1.47 to +2.45 mm/s, so one outside that range may be further off.", "The remaining notes are on the crystal's structure and ground state.", "In our tests on compounds of Rh, Ir, Pd, Pt or Au with oxygen or a halogen, the gap in r²SCAN+rVV10 was typically 30 to 50% narrower than HSE06's, which may itself be too wide."], "values": {"sites": {"Au1": {"isomer_shift_mm_per_s": null, "quadrupole_splitting_mm_per_s": 6.13, "Vzz_1e21_V_per_m2": 57.8, "asymmetry": 0.05, "Vzz_axis": "at 90° to its shortest bond (to C)"}, "Au2": {"isomer_shift_mm_per_s": null, "quadrupole_splitting_mm_per_s": 6.51, "Vzz_1e21_V_per_m2": 61.3, "asymmetry": 0.05, "Vzz_axis": "at 90° to its shortest bond (to C)"}}}, "structure": {"cell": {"a": 6.369, "b": 8.289, "c": 10.159, "alpha": 93.61, "beta": 104.89, "gamma": 99.47}, "sites": [["Zn", "1a", 0, 0, 0], ["Au", "1f", 0.5, 0, 0.5], ["Au", "1g", 0, 0.5, 0.5], ["C", "2i", 0.01, 0.4241, 0.6832], ["C", "2i", 0.0966, 0.7309, 0.5893], ["C", "2i", 0.3233, 0.0063, 0.3081], ["C", "2i", 0.4531, 0.2246, 0.5519], ["O", "2i", 0.015, 0.2547, 0.0304], ["O", "2i", 0.2613, 0.0286, 0.9123], ["O", "2i", 0.3974, 0.4476, 0.163], ["O", "2i", 0.4153, 0.7034, 1.0026], ["N", "2i", 0.0214, 0.3826, 0.7906], ["N", "2i", 0.1523, 0.8645, 0.642], ["N", "2i", 0.2242, 0.0099, 0.1966], ["N", "2i", 0.4291, 0.3553, 0.5835], ["H", "2i", 0.0194, 0.3016, 0.9439], ["H", "2i", 0.1461, 0.3202, 0.0986], ["H", "2i", 0.2307, 0.995, 0.8148], ["H", "2i", 0.2672, 0.7299, 0.9751], ["H", "2i", 0.3834, 0.1249, 0.9384], ["H", "2i", 0.405, 0.6181, 0.065], ["H", "2i", 0.4701, 0.4932, 0.2575], ["H", "2i", 0.4975, 0.3906, 0.1259]], "relaxed_in": "r²SCAN+rVV10", "starting_structure": "a calculated one from the Materials Cloud three-dimensional crystals database, as copied in the data set Massive Atomic Diversity"}, "ground_state": {"method": "r²SCAN+rVV10", "program": "dft", "energy_above_hull_meV_per_atom": 298, "magnetic_order": "none"}, "notes_on_the_results": {"notes": ["The parameters are for atoms at rest. Velocities are for the γ ray of 77.3 keV. The splitting has the sign of eQVzz, for the ground level's tabulated quadrupole moment Q of +547 mb (Stone, IAEA, INDC(NDS)-0833, 2021). A site's number counts its element's sites in the structure's order.", "At Au1 the isomer shift comes out as +3.88 mm/s.", "At Au2 the isomer shift comes out as +3.94 mm/s.", "By Löwdin's projections in the DFT code, Au1's d orbitals hold 9.07 electrons, and dxy + dx²−y² − (dxz + dyz)/2 − dz² is −0.60, with z along the axis of Vzz; Au2's d orbitals hold 9.07 electrons, and dxy + dx²−y² − (dxz + dyz)/2 − dz² is −0.60, with z along the axis of Vzz. These counts move charge from anions to cations, so they compare only between sites with like neighbours, and to about 0.03 electron. A positive imbalance makes Vzz more positive, but uneven p orbitals, which aren't counted, often outweigh it.", "The isomer shift is against a source in Pt, from the density at the nucleus by a straight line that is fitted to the measured shifts of 12 sites. It misses those by nearly a fifth of their range, so the shift isn't given as a value."]}, "run_times": {"this_property": ["r²SCAN+rVV10 single point with electric field gradients (43 atoms, 90 k-points): 46 s on 4 vCPUs (Intel Xeon).", "r²SCAN+rVV10 single point (43 atoms, 90 k-points): 53 s on 16 vCPUs (Intel Xeon).", "Together these used 17 vCPU-minutes."]}}